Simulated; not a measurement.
{"formula": "Y7CoI12", "space_group": "R-3", "property": "electronic permittivity and Born charges", "method": {"name": "HSE06 perturbation theory, with the ions held, on the structure from r²SCAN+rVV10", "program": "dft", "known_error": "In our tests of HSE06 on 19 crystals without moments, the electronic permittivity was typically 2% from the measured one, and at worst 35% too low."}, "notes": ["The indices and the reflectance, at normal incidence, hold well below the gap and above the vibrations, and the polarisability is by Clausius and Mossotti's relation. A single permittivity is a mean over directions, and the single index and the reflectance follow from the mean electronic permittivity. The principal indices are listed lowest first, and the birefringence is their spread.", "Tensors have x along a and y in the plane of a and b, and a Born tensor is that of the atom at its site's listed position, with a row for each direction of the field. An element's sites are numbered in the structure's order.", "The structure's stability wasn't tested in HSE06.", "The values leave out spin–orbit coupling."], "caution": "Some of these results are doubtful; see the notes after them.", "structure": {"cell": {"a": 15.338, "c": 10.704}, "sites": [["Y", "3a", 0, 0, 0], ["Y", "18f", 0.043, 0.1562, 0.3629], ["Co", "3b", 0, 0, 0.5], ["I", "18f", 0.0159, 0.5872, 0.1594], ["I", "18f", 0.0509, 0.1818, 0.8392]], "relaxed_in": "r²SCAN+rVV10", "starting_structure": "a calculated one from the Materials Cloud three-dimensional crystals database, as copied in the data set Massive Atomic Diversity"}, "values": {"electronic_permittivity": 6.15, "refractive_index": 2.48, "principal_refractive_indices": [2.418, 2.418, 2.598], "birefringence": 0.18, "reflectance_below_the_gap": 0.181, "electronic_polarisability_Å3_per_formula_unit": 110, "electronic_permittivity_tensor": [[5.85, 0, 0], [0, 5.85, 0], [0, 0, 6.75]], "born_charges_e": [{"site": "Y1", "mean": 3.73, "tensor": [[2.51, 0.09, 0], [-0.09, 2.51, 0], [0, 0, 6.17]]}, {"site": "Y2", "mean": 2.47, "tensor": [[2.09, -0.15, -0.28], [-0.2, 2.95, -0.2], [-0.24, -0.18, 2.37]]}, {"site": "Co", "mean": -3.61, "tensor": [[-3.63, -0.04, 0], [0.04, -3.63, 0], [0, 0, -3.58]]}, {"site": "I1", "mean": -1.36, "tensor": [[-2.15, -0.69, -0.43], [-0.65, -0.97, -0.51], [-0.39, -0.45, -0.97]]}, {"site": "I2", "mean": -1.13, "tensor": [[-0.69, 0, -0.01], [0.04, -0.86, 0.08], [-0.11, 0.37, -1.83]]}]}, "ground_state": {"method": "r²SCAN+rVV10", "program": "dft", "energy_above_hull_meV_per_atom": 0, "magnetic_order": "none"}, "notes_on_the_results": {"notes": ["Where the gap without exact exchange is narrow or closed, as it is here, HSE06's electronic permittivity can be far off.", "The remaining notes are on the crystal's structure and ground state.", "The ground state's band edges weren't searched for again with spin–orbit coupling, so its gap with that may be too wide.", "In r²SCAN+rVV10, a gap as narrow as this crystal's is often half the real one, or less."]}, "run_times": {"this_property": ["HSE06 single point (20 atoms, 3×3×3 k-mesh): 52 s on 16 vCPUs (AMD EPYC).", "HSE06 DFPT permittivity and Born charges with their ground state (20 atoms, 3×3×3 k-mesh, further k-points of its own for the field's response): 8.4 min on 32 vCPUs (AMD EPYC).", "Together these used 4.7 vCPU-hours."]}}